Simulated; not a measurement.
{"formula": "K2TiF5", "space_group": "Pnma", "property": "relaxed structure and formation energy", "method": {"name": "r²SCAN+U (U = 1.4 eV on Ti)", "program": "dft", "known_error": "On oxides and halides with a U in our tests, it missed measured formation enthalpies by 0.03 eV per atom and volumes by 1% on average. Its competing phases and elements may have used one too. Put on one zero, their energies agreed within 0.13 meV per atom in nine of ten, but about one magnetic run in fifty ended in another state."}, "notes": ["A learned potential took the relaxation's first steps, and DFT finished it. No distortion of lower symmetry was looked for, except any that an order of spins or orbitals brings, so the crystal may be unstable against one.", "The hull is built from a list of measured and predicted phases of these elements, in the same method. Most of those were relaxed by a learned potential and then loosely by DFT, which in a few left the potential's cell as it was.", "The energies of the metals with a U, and of O₂, F₂ and Cl₂, each have a shift that is fitted to measured formation enthalpies.", "In our tests on fluorides of Cr and Co, the method favoured the metal's higher valence by about 0.2 eV per metal atom, which bears on the energy above the hull.", "A label such as K1 counts that element's sites, in the structure's order.", "The formation energy is relative to bcc K, Ti's fitted energy and F₂'s fitted energy.", "In our tests on five chlorides and bromides, the gap in r²SCAN with a U was up to 1.5 eV too narrow. We have tested no fluoride, whose gap may be several eV too narrow.", "r²SCAN+U can choose the wrong magnetic order, or give one to a crystal that really has none.", "A U can give moments to a compound with one d electron that really has none, as it does the metal SrVO₃, and VO₂, whose ions really pair."], "caution": "Some of these results are doubtful; see the notes after them.", "values": {"formation_energy_eV_per_atom": -3.422, "energy_above_hull_meV_per_atom": 10, "band_gap_eV": 1.97, "gap_is_direct": true, "least_direct_gap_eV": 1.97, "density_g_per_cm3": 3.02, "volume_Å3_per_atom": 15.17, "magnetic_order": "ferromagnetic", "kind_of_order_is_decided_in_this_method": false, "net_moment_μB_per_formula_unit": 1.0, "dimensions_of_bonding": 3, "is_polar": false, "nearest_neighbours_Å": {"Ti–F": 1.91, "K–F": 2.68}, "neighbours": {"K1": "9 F at 2.75 to 2.91 Å", "K2": "9 F at 2.68 to 3.05 Å [1 more F at 3.31 Å]", "Ti": "6 F (2 at 1.91, 2 at 2.00 and 2 at 2.04 Å) [TiF₆ octahedron, angles 85 to 95°]", "F1": "2 Ti at 2.04 Å (136° apart) and 2 K at 2.71 and 2.83 Å", "F2": "1 Ti at 2.00 Å and 4 K (2 at 2.75, 1 at 2.76 and 1 at 2.78 Å)", "F3": "1 Ti at 1.91 Å and 4 K at 2.68 to 3.05 Å"}, "shortest_distances_of_other_pairs_Å": {"K–K": 3.15, "K–Ti": 3.74, "Ti–Ti": 3.78}, "lowest_mixture_of_other_formulas": [{"formula": "K5Ti3F14", "space_group": "P4/mnc", "share_of_atoms": 0.688, "formation_energy_eV_per_atom": -3.464, "structure_is_from": "the Materials Project"}, {"formula": "K3TiF6", "space_group": "P2_1/c", "share_of_atoms": 0.312, "formation_energy_eV_per_atom": -3.361, "structure_is_by_analogy": true}], "energy_above_that_mixture_meV_per_atom": 10}, "structure": {"cell": {"a": 5.969, "b": 7.561, "c": 10.755}, "sites": [["K", "4c", 0.0146, 0.25, 0.3598], ["K", "4c", 0.418, 0.25, 0.7963], ["Ti", "4a", 0, 0, 0], ["F", "4c", 0.1253, 0.25, 0.9893], ["F", "8d", 0.1239, 0.5285, 0.8283], ["F", "8d", 0.2175, 0.0668, 0.5692]], "relaxed_in": "r²SCAN+U (U = 1.4 eV on Ti)", "before_relaxation": {"source": "a calculated one from the Materials Project", "space_group": "Pnma", "cell": {"a": 6.158, "b": 7.71, "c": 10.892}, "sites": [["K", "4c", 0.0094, 0.25, 0.3668], ["K", "4c", 0.4107, 0.25, 0.7888], ["Ti", "4a", 0, 0, 0], ["F", "4c", 0.0926, 0.25, 0.9862], ["F", "8d", 0.1194, 0.5322, 0.8326], ["F", "8d", 0.2132, 0.0574, 0.5705]]}}, "notes_on_the_results": {"notes": ["The lowest orders that were compared lie within 1 meV per magnetic atom of each other, so in this method the crystal would order only below about 10 K, if at all, unless other pairs of spins couple more strongly.", "Through its 6 F, Ti shares corners with 2 Ti (Ti–F–Ti 136°). That count leaves out K.", "Another structure of this formula, one from OQMD in space group Immm, is level with the crystal, and its volume is about 12% larger.", "The relaxed crystal is itself among the listed phases, one from the Materials Project, and the Materials Project or the COD lists a sample in its space group.", "The magnetic order is undecided, since the lowest states are too close to rank with confidence.", "Occupations of the d shells' natural orbitals, out of 1 for each spin, with U = 1.4 eV on Ti: Ti, majority 0.99, 0.21, 0.15, 0.11, 0.10 and minority 0.19, 0.15, 0.10, 0.09, 0.06.", "The electrons with a U may settle in several states, and this is the lowest that a search found in this cell.", "The band gap is direct, at Γ. Both edges of the gap belong to the majority spin."]}, "run_times": {"relaxation_and_ground_state": ["The learned potential PET-MAD, first guess at the structure, which DFT may not use (32 atoms): 13 s on 4 vCPUs (AMD EPYC).", "r²SCAN+U single point, 7 runs (32 atoms): from 22 s (24 k-points, light settings) to 85 s (24 k-points, spin-polarised) on 4 vCPUs (AMD EPYC), summing to 5.3 min.", "r²SCAN+U single point, 18 runs (spin-polarised): from 12 s (32 atoms, 24 k-points, light settings) to 1.7 min (64 atoms, 40 k-points) on 16 vCPUs (AMD EPYC), summing to 9.9 min.", "r²SCAN+U search for the lowest filling of the orbitals, 2 runs (32 atoms, 8 k-points, spin-polarised, light settings): 56 s to 20 min each on 4 vCPUs (AMD EPYC).", "r²SCAN+U relaxation (32 atoms, 24 k-points, spin-polarised, 5 steps): 27 s on 16 vCPUs (AMD EPYC).", "r²SCAN+U single point with band energies, 2 runs (32 atoms, 80 k-points, spin-polarised): 26 s (bands at 4 k-points) and 59 s (bands at 57 k-points) on 16 vCPUs (AMD EPYC).", "Together these used 4.9 vCPU-hours."]}}